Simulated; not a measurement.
{"formula": "Zr6Nb2O17", "space_group": "C2", "property": "relaxed structure and formation energy", "method": {"name": "r²SCAN", "program": "dft", "known_error": "On oxides and halides in our tests, it missed measured formation enthalpies by 0.07 eV per atom and volumes by 1% on average. Its competing phases and elements may have used any of our builds. Put on one zero, their energies agreed within 0.13 meV per atom in nine of ten, but about one magnetic run in fifty ended in another state."}, "notes": ["A learned potential took the relaxation's first steps, and DFT finished it. No distortion of lower symmetry was looked for, except any that an order of spins or orbitals brings, so the crystal may be unstable against one.", "The hull is built from a list of measured and predicted phases of these elements, in the same method. Most of those were relaxed by a learned potential and then loosely by DFT, which in a few left the potential's cell as it was.", "In our tests the cohesive energies of 22 transition metals missed by 0.4 eV per atom on average, and a compound carries its elements' errors in proportion.", "A label such as Zr1 counts that element's sites, in the structure's order.", "The formation energy is relative to ω-Zr (lower in r²SCAN than its usual form), bcc Nb and O₂ molecules.", "Our list of phases has no other structure of this formula, so none was compared.", "The relaxed crystal is itself among the listed phases, one from the Materials Project.", "In a wide-gap oxide of Ti, V, Nb, Ta, Mo or W, the gap in r²SCAN is typically 0 to 15% below the measured edge of absorption, by our tests."], "structure": {"cell": {"a": 41.522, "b": 5.25, "c": 4.98, "beta": 95.91}, "sites": [["Zr", "2a", 0, 0.0031, 0], ["Zr", "2b", 0, 0.5, 0.5], ["Zr", "4c", 0.0648, 0.1277, 0.5385], ["Zr", "4c", 0.1271, 0.1965, 0.1274], ["Zr", "4c", 0.1275, 0.6921, 0.6042], ["Zr", "4c", 0.1903, 0.619, 0.19], ["Zr", "4c", 0.2484, 0.6994, 0.7353], ["Nb", "4c", 0.0653, 0.6298, 0.0794], ["Nb", "4c", 0.1877, 0.123, 0.652], ["O", "4c", 0.0233, 0.1755, 0.714], ["O", "4c", 0.0261, 0.6708, 0.8329], ["O", "4c", 0.0355, 0.3503, 0.2539], ["O", "4c", 0.0353, 0.8379, 0.3024], ["O", "4c", 0.083, 0.3192, 0.8979], ["O", "4c", 0.0843, 0.8054, 0.782], ["O", "4c", 0.0955, 0.4299, 0.3828], ["O", "4c", 0.0953, 0.9146, 0.2876], ["O", "4c", 0.1412, 0.0484, 0.7807], ["O", "4c", 0.1426, 0.5429, 0.9688], ["O", "4c", 0.1583, 0.3898, 0.4426], ["O", "4c", 0.1586, 0.8987, 0.3482], ["O", "4c", 0.1957, 0.257, 0.0025], ["O", "4c", 0.1969, 0.787, 0.8265], ["O", "4c", 0.2178, 0.3982, 0.5193], ["O", "4c", 0.2192, 0.9241, 0.4155], ["O", "4c", 0.244, 0.5597, 0.1065]], "relaxed_in": "r²SCAN", "before_relaxation": {"source": "a calculated one from the Materials Project", "space_group": "C2", "cell": {"a": 42.026, "b": 5.332, "c": 5.032, "beta": 96.11}, "sites": [["Zr", "2a", 0, 0, 0], ["Zr", "2b", 0, 0.4972, 0.5], ["Zr", "4c", 0.0662, 0.1411, 0.5426], ["Zr", "4c", 0.1285, 0.2221, 0.1379], ["Zr", "4c", 0.1291, 0.7181, 0.61], ["Zr", "4c", 0.1914, 0.6488, 0.1984], ["Zr", "4c", 0.2496, 0.7306, 0.7391], ["Nb", "4c", 0.0666, 0.642, 0.0826], ["Nb", "4c", 0.1892, 0.1523, 0.6629], ["O", "4c", 0.0242, 0.1745, 0.7147], ["O", "4c", 0.027, 0.6701, 0.8323], ["O", "4c", 0.0368, 0.356, 0.2596], ["O", "4c", 0.0368, 0.8453, 0.3012], ["O", "4c", 0.0842, 0.3301, 0.9049], ["O", "4c", 0.0856, 0.8183, 0.7872], ["O", "4c", 0.0968, 0.4483, 0.3909], ["O", "4c", 0.0969, 0.933, 0.2949], ["O", "4c", 0.1428, 0.0729, 0.7908], ["O", "4c", 0.1441, 0.5661, 0.9761], ["O", "4c", 0.1595, 0.4199, 0.452], ["O", "4c", 0.1599, 0.9287, 0.3554], ["O", "4c", 0.1979, 0.286, 0.0156], ["O", "4c", 0.1982, 0.8167, 0.8347], ["O", "4c", 0.2188, 0.4303, 0.5268], ["O", "4c", 0.2201, 0.9545, 0.4219], ["O", "4c", 0.2435, 0.5928, 0.1091]]}}, "values": {"formation_energy_eV_per_atom": -3.483, "energy_above_hull_meV_per_atom": 20, "cohesive_energy_eV_per_atom": 7.3, "band_gap_eV": 3.38, "gap_is_direct": false, "least_direct_gap_eV": 3.46, "density_g_per_cm3": 6.18, "volume_Å3_per_atom": 10.8, "magnetic_order": "none", "dimensions_of_bonding": 3, "is_polar": true, "nearest_neighbours_Å": {"Nb–O": 1.88, "Zr–O": 2.01}, "neighbours": {"Zr1 and Zr2": "8 O (6 at 2.02 to 2.26 and 2 at 2.56 to 2.59 Å)", "Zr3, Zr4 and Zr5": "7 O at 2.02 to 2.28 Å [more O from 3.00 Å]", "Zr6": "8 O at 2.06 to 2.33 Å", "Zr7": "8 O (7 at 2.01 to 2.28 and 1 at 2.56 Å) [1 more O at 3.20 Å]", "Nb1 and Nb2": "7 O at 1.88 to 2.18 Å", "O1": "3 Zr (2 at 2.02 and 1 at 2.18 Å)", "O2, O5, O6, O9 and O14": "1 Nb at 1.95 to 2.13 Å and 2 Zr at 2.03 to 2.28 Å", "O3": "3 Zr (1 at 2.12, 1 at 2.16 and 1 at 2.59 Å) and 1 Nb at 2.16 Å", "O4": "1 Nb at 2.06 Å and 3 Zr (1 at 2.17, 1 at 2.21 and 1 at 2.56 Å)", "O7, O8, O11, O12 and O16": "1 Nb at 2.07 to 2.18 Å and 3 Zr at 2.14 to 2.28 Å", "O10": "3 Zr (1 at 2.02, 1 at 2.11 and 1 at 2.20 Å)", "O13": "1 Nb at 1.88 Å and 2 Zr at 2.14 and 2.56 Å", "O15": "1 Nb at 2.06 Å and 3 Zr (2 at 2.23 and 1 at 2.24 Å)", "O17": "3 Zr (1 at 2.01, 1 at 2.06 and 1 at 2.33 Å, the nearest two 131° apart)"}, "shortest_distances_of_other_pairs_Å": {"Zr–Zr": 3.32, "Zr–Nb": 3.34}, "lowest_mixture_of_other_formulas": [{"formula": "ZrO2", "space_group": "P2_1/c", "share_of_atoms": 0.72, "formation_energy_eV_per_atom": -3.742, "structure_is_from": "the Materials Project"}, {"formula": "Nb2O5", "space_group": "C2/c", "share_of_atoms": 0.28, "formation_energy_eV_per_atom": -2.889, "structure_is_from": "the Materials Project"}], "energy_above_that_mixture_meV_per_atom": 20}, "notes_on_the_results": {"notes": ["Through its 7 to 8 O, each Zr shares a face with 0 to 1 Zr, edges with 4 to 6 Zr and 2 Nb, and corners with 2 to 4 Zr and 2 Nb. Through its 7 O, each Nb shares edges with 6 Zr, and corners with 6 Zr.", "No moments survive from a start with parallel spins.", "The band gap is indirect, from Γ to a point near k = (0.17, 0.13, −0.5). The least direct gap lies at Γ. Here k is in the reciprocal axes of the conventional cell."]}, "run_times": {"relaxation_and_ground_state": ["The learned potential PET-MAD, first guess at the structure, which DFT may not use (50 atoms): 13 s on 4 vCPUs (Intel Xeon).", "r²SCAN single point (50 atoms, 25 k-points, spin-polarised): 90 s on 4 vCPUs (Intel Xeon 6975P-C).", "r²SCAN single point (50 atoms, 81 k-points): 30 s on 16 vCPUs (AMD EPYC).", "r²SCAN relaxation (50 atoms, 25 k-points, 8 steps): 5 s on one H100 GPU.", "r²SCAN single point with band energies, 2 runs (50 atoms, 25 k-points): 21 s (bands at 26 k-points) and 42 s (bands at 49 k-points) on 16 vCPUs (AMD EPYC).", "Together these used 32 vCPU-minutes and 5 s of an H100."]}}